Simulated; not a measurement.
{"formula": "La3Ga", "space_group": "P2_1/m", "property": "orbital make-up of the electronic states", "method": {"name": "r²SCAN, with Löwdin's projections of the states", "program": "our DFT code", "known_error": "In our tests on 61 crystals, our DFT code and VASP agreed within 0.05 eV on a centre and 1 point on a share nine times in ten, but another choice of orbitals often changes a share by 10 to 60% of itself, and typically moves a centre by 0.1 eV, or by 0.3 for an early metal's d and 0.7 for a metal's p."}, "notes": ["Our DFT code projects the states on free atoms' orbitals, made orthogonal by Löwdin's method, and our own script averages over energy, so counts and shares are approximate.", "A shell's centre is the mean energy of the middle 80% of its filled states, over all its element's atoms, and its marks are the means around their 10% and 90% points. Its count includes its share of the bonds, so a formally empty shell has one too.", "Energies are from the Fermi level, and states are counted down to −12 eV, or −17 for La 5d, Ga 4s and Ga 4p. A shell may have gaps between its marks, so its centre is a mean and needn't be a level. Weight in a distant band can pull a mark far out, and the centre too.", "Densities of states are of both spins, and are converged to about 5%, except beside narrow peaks and in dips. Those at the Fermi level are averaged over about 0.1 eV, so beside a steep edge they take in its tail.", "The rest of the states lies in shells that aren't named, such as most elements' outer s, or in no orbital, as between the atoms. Most metals' empty p shells aren't projected on, so their neighbours' counts and shares take in part of that weight.", "The d shell of La is wide enough to take in part of the neighbours' states, so its weight in the filled states and at the Fermi level can be too high.", "The f shell of La is empty in the free atom, so its count is mixed in from other states, and its weight in the filled states and at the Fermi level depends much on the projection."], "values": {"filled_shells": {"La 5d": {"electrons_per_atom": 2.3, "centre_eV": -1.18, "lower_mark_eV": -3.6, "upper_mark_eV": -0.3}, "La 4f": {"electrons_per_atom": 0.1, "centre_eV": -0.79, "lower_mark_eV": -2.3, "upper_mark_eV": -0.1}, "Ga 4s": {"electrons_per_atom": 1.2, "centre_eV": -5.84, "lower_mark_eV": -6.0, "upper_mark_eV": -5.3}, "Ga 4p": {"electrons_per_atom": 2.0, "centre_eV": -1.42, "lower_mark_eV": -2.1, "upper_mark_eV": -0.5}}, "states_at_the_fermi_level_per_eV_per_atom": 0.93, "mean_states_per_eV_per_atom_in_ranges_from_the_fermi_level": {"−1.5 to 0 eV": 1.09, "−0.3 to 0 eV": 0.91, "0 to 0.3 eV": 1.12, "0 to 1.5 eV": 1.31}, "shares_at_the_fermi_level_percent": {"La 5d": 71, "Ga 4p": 10, "La 4f": 10, "Ga 4s": 1, "the rest": 8}, "states_at_the_fermi_level_per_eV_per_atom_of_its_element": {"La 5d": 0.89, "La 4f": 0.12, "Ga 4s": 0.027, "Ga 4p": 0.37}}, "structure": {"cell": {"a": 6.805, "b": 5.056, "c": 7.179, "beta": 95.76}, "sites": [["La", "2e", 0.099, 0.25, 0.2922], ["La", "2e", 0.6186, 0.25, 0.4157], ["La", "2e", 0.6971, 0.25, 0.9558], ["Ga", "2e", 0.1852, 0.25, 0.78]], "relaxed_in": "r²SCAN", "starting_structure": "a calculated one from the Alexandria database"}, "ground_state": {"method": "r²SCAN", "program": "our DFT code", "energy_above_hull_meV_per_atom": 55, "magnetic_order": "none"}, "notes_on_the_results": {"notes": ["Within 1.5 eV of the Fermi level the density of states, per eV and atom and averaged over about 0.1 eV, is highest (2.15) at the upper end of that range. Within 1.5 eV of the Fermi level it is lowest (0.90) at −0.05 eV.", "The remaining notes are on the crystal's structure and ground state.", "The crystal lies 55 meV per atom above another structure of this formula, one from our own calculations in space group P2_1/c."]}, "run_times": {"this_property": ["Our DFT code, r²SCAN single point with density of states (8 atoms, 210 k-points, 1,170-point k-mesh for the density of states): 63 s on 16 vCPUs (Intel Xeon)."]}}